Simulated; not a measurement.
{"formula": "Sr2CaBiO6", "space_group": "C2/m", "property": "band gap", "method": {"name": "HSE06, without phonons or spin–orbit coupling", "program": "The DFT code, with its own PAW data", "known_error": "We have no test on such magnets, and in our tests on 44 magnetic insulators of 3d metals HSE06 missed the measured gap by 0.7 eV on average."}, "notes": ["HSE06 with spin–orbit coupling isn't set up here for magnets.", "Spin–orbit coupling, which is left out, may change this gap.", "The remaining notes are on the crystal's structure and ground state.", "r²SCAN can give a metal moments that are too large, or that the real one lacks, and can choose the wrong order."], "caution": "The crystal's structure or ground state is in some doubt; see the notes after the results.", "values": {"band_gap_eV": 0.17, "gap_type": null, "least_direct_gap_eV": null, "band_gap_with_spin_orbit_eV": null, "sizes_of_the_largest_moments_within_atomic_spheres_μB": {"O": 0.54}}, "structure": {"cell": {"a": 10.346, "b": 6.003, "c": 5.975, "beta": 124.58}, "sites": [["Sr", "4i", 0.2474, 0, 0.7234], ["Ca", "2a", 0, 0, 0], ["Bi", "2d", 0, 0.5, 0.5], ["O", "4i", 0.265, 0, 0.1573], ["O", "8j", 0.0616, 0.2585, 0.3261]], "relaxed_in": "r²SCAN", "starting_structure": "a calculated one from the Alexandria database"}, "ground_state": {"method": "r²SCAN", "program": "dft", "energy_above_hull_meV_per_atom": 93, "band_gap_eV": 0.0, "band_gap_with_spin_orbit_eV": 0.0, "magnetic_order": "ferromagnetic"}, "notes_on_the_results": {"notes": ["By itself the majority spin has a gap of 3.87 eV, and the minority spin one of 0.17.", "The band edges were sought over the whole zone, but the least direct gap wasn't.", "HSE06's state is the lowest that the DFT code found in a search among other orbitals, spin states and valences, in the ground state's cell and magnetic order.", "It lies 0.3 meV per atom below the state that HSE06 reaches without a search, which has no gap.", "So the result hangs on a very small difference in energy.", "Atoms of O whose moments are alike in size in r²SCAN, at about 0.24 μB, have from 0.22 to 0.54 μB in it.", "Its electrons have less symmetry than the structure, which wasn't relaxed in that state.", "A distortion would probably widen the gap.", "The search can miss a lower state, and doesn't try orders of the charges or orbitals that need a larger cell.", "The gap is from a k-mesh of 105 points, and is 3% narrower on one of 280.", "The remaining notes are on the crystal's structure and ground state.", "The crystal's carriers and moments are those of holes in its anions' p bands. A functional without exact exchange spreads such holes too far, and so can a hybrid on the same symmetric structure. A real crystal would probably trap them, on single anions or in bonds between two, and not be a magnetic metal."]}, "run_times": {"this_property": ["HSE06 single point (10 atoms, 105 k-points, spin-polarised): 46 s on 16 vCPUs (Intel Xeon).", "HSE06 search for a lower state of the electrons (10 atoms, 105 k-points, spin-polarised): 8.3 min on 16 vCPUs (Intel Xeon).", "HSE06 single point with a search for the band edges (10 atoms, 105 k-points, spin-polarised): 59 s on 16 vCPUs (Intel Xeon).", "HSE06 single point with a search for the band edges, on a denser k-mesh (10 atoms, 280 k-points, spin-polarised): 3.0 min on 16 vCPUs (Intel Xeon).", "Together these used 3.5 vCPU-hours."]}}